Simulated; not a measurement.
{"formula": "GdAlCl6", "space_group": "C2", "property": "effective masses", "method": {"name": "r²SCAN+rVV10 without spin–orbit coupling or phonons, as the bare bands' conductivity masses, averaged over each edge's carriers at 300 K", "program": "The DFT code and BoltzTraP2 26.3.1"}, "notes": ["The layers lie in the ab plane.", "A carrier's mass is the harmonic mean over directions.", "The distance to the next band is the least at one k-point, among the states within 0.1 eV of the edge.", "A density-of-states mass is that of one band with both spins which would hold as many carriers.", "Spin–orbit coupling on its heavy atoms can change the masses markedly.", "The moments are held in their order, which a real crystal may have lost at 300 K. Another order, even of nearly the same energy, can halve or double a heavy mass.", "Values are capped at 50 mₑ. A heavier mass is only rough, and the interpolation's noise can make it far too light.", "Coordinates of k are in the reciprocal axes of the conventional cell.", "The remaining notes are on the crystal's structure and ground state.", "The gap of a halide in r²SCAN+rVV10 is typically 25 to 35% too narrow, by our tests.", "r²SCAN+rVV10 can choose the wrong magnetic order, or give one to a crystal that really has none."], "caution": "Some of these results are doubtful; see the notes after them.", "values": {"electron_mass_mₑ": "over 50", "electron_masses_by_direction_mₑ": {"at 9° from a": "over 50", "along b": "over 50", "at 9° from the normal to the ab plane": "over 50"}, "electron_mass_within_layers_mₑ": "over 50", "electron_density_of_states_mass_mₑ": 38, "effective_density_of_conduction_states_at_300_K_per_cm3": 5.8e+21, "conduction_bottom_at": "zone-boundary point k = (0, 0, 0.5)", "distance_to_the_next_conduction_band_of_its_spin_eV": 0.03, "distance_to_the_conduction_bottom_of_the_other_spin_eV": 0.73, "hole_mass_mₑ": 3.2, "hole_masses_by_direction_mₑ": {"at 18° from the normal to the ab plane": 1.4, "at 18° from a": 7.4, "along b": 15}, "hole_mass_within_layers_mₑ": 7.8, "hole_density_of_states_mass_mₑ": 4.6, "effective_density_of_valence_states_at_300_K_per_cm3": 2.4e+20, "valence_top_at": "Γ", "distance_to_the_next_valence_band_of_its_spin_eV": 0.11, "distance_to_the_valence_top_of_the_other_spin_eV": 0.09}, "structure": {"cell": {"a": 6.464, "b": 11.224, "c": 6.179, "beta": 110.53}, "sites": [["Gd", "2a", 0, 0, 0], ["Al", "2a", 0, 0.6686, 0], ["Cl", "4c", 0.2172, 0.6682, 0.7699], ["Cl", "4c", 0.2222, 0.815, 0.242], ["Cl", "4c", 0.2269, 0.522, 0.2389]], "relaxed_in": "r²SCAN+rVV10", "starting_structure": "a calculated one from the Open Quantum Materials Database"}, "ground_state": {"method": "r²SCAN+rVV10", "program": "dft", "energy_above_hull_meV_per_atom": 56, "magnetic_order": "ferromagnetic", "kind_of_order_is_decided_in_this_method": false}, "notes_on_the_results": {"notes": ["Electrons, whose edge lies at the zone-boundary point k = (0, 0, 0.5): 1000 mₑ at 9° from a, 1500 along b and 2800 at 9° from the normal to the ab plane, with a harmonic mean of 1500. Within the layers the mass runs from 1000 mₑ along a to 1500 along b, with a harmonic mean of 1200. Their density-of-states mass, that of one band with both spins which would hold as many carriers as all their valleys do, is 37.8 mₑ. At the edge's own wavevector, the next band of its spin lies 0.05 eV higher. Among the states within 0.1 eV of the edge, that vertical distance falls to about 0.03 eV. The other spin's edge lies about 0.73 eV higher.", "HSE06 puts the conduction bottom near k = (0.33, 1, −0.33), so the electrons' masses may differ from these.", "The conduction bottom is probably gadolinium's empty 4f level, as it chiefly was in 161 of the 162 similar crystals with such heavy electrons whose edges we analysed. The electrons' masses then depend strongly on where that level falls, and in one repeat a second code's was nearly three times as heavy.", "The remaining notes are on the crystal's structure and ground state.", "The magnetic order is undecided, since the lowest states are too close to rank with confidence."], "on_the_method": {"known_error": "We have no test on magnets or on bands as narrow as its electrons' and holes', whose masses depend strongly on the functional, and whose real carriers often hop as small polarons."}}, "run_times": {"this_property": ["r²SCAN+rVV10 single point with band energies, 6 runs (8 atoms, 192 k-points, spin-polarised): from 7 s (bands at 2 k-points) to 42 s (bands at 320 k-points) on 16 vCPUs, summing to 2.1 min.", "BoltzTraP2, band interpolation and Boltzmann transport (8 atoms, 16 bands, 611 irreducible k-points): 10 s on 4 vCPUs (AMD EPYC).", "Together these used 34 vCPU-minutes."]}}